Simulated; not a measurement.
{"formula": "Sr2CuO2Cl2", "space_group": "I4/mmm", "property": "relaxed structure and ground state", "method": {"name": "HSEsol", "program": "dft", "in_general": "The crystal is relaxed with density functional theory in a plane-wave PAW code, using HSEsol, a hybrid of PBEsol with a quarter of exact exchange at short range, with spin. DFT starts from a learned potential's guess (PET-MAD or PET-OMat) where that lies near the starting structure, and from the starting structure too where the guess goes far. A few collinear magnetic orders are tried wherever a moment survives, and the relaxation keeps the starting symmetry unless such an order lowers it. All this is at 0 K, for perfectly ordered crystals, without zero-point energy, spin–orbit coupling, a Hubbard U or long-range dispersion forces. Here r²SCAN relaxes each crystal first and searches its magnetic orders. HSEsol then relaxes it again on a coarser k-mesh, and its energy is corrected to the usual mesh by the change that r²SCAN shows between the two. In HSE06, where we tested it, that leaves an error of about 2 meV per atom in an insulator, and up to 20 in a metal. Where both functionals give a crystal no moments and a gap of over 0.15 eV, and r²SCAN shows that the coarser mesh displaces its structure, that is corrected in the same way.", "caveats": ["HSEsol keeps HSE06's screening length, which HSE06's authors chose partly by its agreement with 13 solids' measured band gaps, and this crystal may have been among them."]}, "structure": {"cell": {"a": 3.923, "c": 15.528}, "sites": [["Sr", "4e", 0, 0, 0.3933], ["Cu", "2a", 0, 0, 0], ["O", "4c", 0, 0.5, 0], ["Cl", "4e", 0, 0, 0.1825]], "relaxed_in": "HSEsol", "starting_structure": "a measured one from the Crystallography Open Database", "before_relaxation": {"space_group": "I4/mmm", "cell": {"a": 3.975, "c": 15.618}, "sites": [["Sr", "4e", 0, 0, 0.3922], ["Cu", "2a", 0, 0, 0], ["O", "4c", 0, 0.5, 0], ["Cl", "4e", 0, 0, 0.1832]]}}, "values": {"volume_Å3_per_atom": 17.07, "density_g_per_cm3": 4.75, "formation_energy_eV_per_atom": -2.289, "band_gap_eV": 2.65, "least_direct_gap_eV": 3.48, "magnetic_order": "antiferromagnetic", "net_spin_moment_μB_per_formula_unit": 0.0, "largest_atomic_spin_moment_μB": 0.66}, "measured": ["Measured at an unlisted temperature: a = 3.975 Å and c = 15.618 Å (Grande and Müller-Buschbaum, Zeitschrift für anorganische und allgemeine Chemie, 1975; COD 2002194). The relaxed volume is 3.2% smaller. In the measured cell, the relaxed fractional coordinates put every atom within 0.02 Å of its measured place."], "notes_on_the_results": {"notes": ["Relaxed Sr₂CuO₂Cl₂: space group I4/mmm, 7 atoms in the primitive cell, 17.07 Å³ per atom, 4.75 g/cm³", "Neighbours: Sr has 4 O at 2.57 Å, 5 Cl (4 at 3.01 and 1 at 3.27 Å) and 4 Cu at 3.23 Å. Cu has 4 O at 1.96 Å and 2 Cl at 2.83 Å [CuO₄Cl₂ octahedron, uneven bonds]. O has 2 Cu at 1.96 Å (180° apart) and 4 Sr at 2.57 Å. Cl has 1 Cu at 2.83 Å and 5 Sr (4 at 3.01 and 1 at 3.27 Å). The shortest Sr–Sr distance is 3.31 Å and Cu–Cu 3.92 Å.", "Formation energy: −2.289 eV per atom, from fcc Sr (space group Fm-3m, ferromagnetic in the lowest state that our search found in HSEsol, unlike the real metal), fcc Cu (space group Fm-3m), O₂ molecules and Cl₂ molecules.", "Magnetism: antiferromagnetic, with no net moment. Spins are opposed in all of the Cu–Cu pairs at 3.92 Å and in none at 5.55 Å. The spins form alternating (110) layers, 2.8 Å apart. The pairs that O bridges at over 140° are Cu–O–Cu at 3.92 Å (180°), all opposed. The moments within atomic spheres, whose radii are about 0.4 of each atom's shortest bond and so grow with it, are Cu ±0.66 μB. r²SCAN searched the magnetic orders from five collinear starts, and its best with opposed spins was then relaxed in HSEsol, as were parallel spins. In HSEsol it lies 181 meV per Cu below them. In r²SCAN itself, the best order with opposed spins lies 78 meV per Cu below parallel spins.", "r²SCAN had relaxed the crystal to 17.68 Å³ per atom.", "Band gap (HSEsol): 2.65 eV, indirect. The least direct gap is 3.48 eV. That is in the zone of the magnetic cell, which is twice as large as the crystal's primitive cell and folds its bands. On this structure r²SCAN's gap is 0.60 eV, and its least direct gap is 1.25 eV."]}, "run_times": {"this_calculation": ["r²SCAN single point, 17 runs: from 5 s (7 atoms, 64 k-points, spin-polarised) to 25 s (7 atoms, 800 k-points, spin-polarised) on 4 vCPUs, summing to 3.3 min.", "r²SCAN single point, 4 runs (14 atoms, spin-polarised): from 6 s to 17 s (both of those: 200 k-points) on 16 vCPUs, summing to 50 s.", "r²SCAN relaxation, 3 runs (spin-polarised, 4 steps): from 6 s (14 atoms, 72 k-points) to 7 s (7 atoms, 400 k-points) on 16 vCPUs, summing to 20 s.", "HSEsol single point, 6 runs (spin-polarised): from 2.0 min (14 atoms, 32 k-points) to 13 min (7 atoms, 64 k-points) on 16 vCPUs, summing to 34 min.", "PBEsol+U single point, 5 runs (spin-polarised): from 3 s (7 atoms, 25 k-points) to 6 s (14 atoms, 15 k-points) on 4 vCPUs (AMD EPYC), summing to 20 s.", "PBEsol+U search for the lowest filling of the orbitals, 2 runs (spin-polarised, light settings): 2 s (7 atoms, 25 k-points) and 4 s (14 atoms, 15 k-points) on 4 vCPUs (AMD EPYC).", "HSEsol relaxation, 2 runs (spin-polarised): 6.5 min (14 atoms, 32 k-points, 6 steps) and 40 min (7 atoms, 64 k-points, 7 steps) on 16 vCPUs (AMD EPYC).", "r²SCAN single point with band energies, 3 runs (14 atoms, 200 k-points, spin-polarised): from 8 s (bands at 34 k-points) to 12 s (bands at 106 k-points) on 16 vCPUs (AMD EPYC), summing to 29 s.", "HSEsol single point with band energies (14 atoms, 36 k-points, bands at 4 k-points, spin-polarised): 98 s on 16 vCPUs (AMD EPYC).", "Together these used 23 vCPU-hours."]}}